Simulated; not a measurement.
{"formula": "Ba2Sr2In3", "space_group": "R-3m", "property": "orbital make-up of the electronic states", "method": {"name": "r²SCAN, with Löwdin's projections of the states", "program": "our DFT code", "known_error": "In our tests on 61 crystals, our DFT code and VASP agreed within 0.05 eV on a centre and 1 point on a share nine times in ten, but another choice of orbitals often changes a share by 10 to 60% of itself, and typically moves a centre by 0.1 eV, or by 0.3 for an early metal's d and 0.7 for a metal's p."}, "notes": ["Our DFT code projects the states on free atoms' orbitals, made orthogonal by Löwdin's method, and our own script averages over energy, so counts and shares are approximate.", "A shell's centre is the mean energy of the middle 80% of its filled states, over all its element's atoms, and its marks are the means around their 10% and 90% points. Its count includes its share of the bonds, so a formally empty shell has one too.", "Energies are from the Fermi level, and states are counted down to −17 eV. A shell may have gaps between its marks, so its centre is a mean and needn't be a level. Weight in a distant band can pull a mark far out, and the centre too.", "Densities of states are of both spins, and are converged to about 5%, except beside narrow peaks and in dips. Those at the Fermi level are averaged over about 0.1 eV, so beside a steep edge they take in its tail.", "The rest of the states lies in shells that aren't named, such as most elements' outer s, or in no orbital, as between the atoms. Most metals' empty p shells aren't projected on, so their neighbours' counts and shares take in part of that weight.", "The empty d shells of Ba and Sr are projected on for the shares, and not for the counts.", "The d shells of Ba and Sr are wide enough to take in part of the neighbours' states, so their weight at the Fermi level can be too high.", "These states are calculated without spin–orbit coupling, which would split Ba 5p and In 5p."], "caution": "The crystal's structure or ground state is in some doubt; see the notes after the results.", "values": {"filled_shells": {"Ba 5p": {"electrons_per_atom": 6.0, "centre_eV": -14.41, "lower_mark_eV": -14.7, "upper_mark_eV": -14.2}, "In 5s": {"electrons_per_atom": 1.7, "centre_eV": -5.06, "lower_mark_eV": -6.0, "upper_mark_eV": -3.1}, "In 5p": {"electrons_per_atom": 2.8, "centre_eV": -1.08, "lower_mark_eV": -2.9, "upper_mark_eV": -0.3}}, "states_at_the_fermi_level_per_eV_per_atom": 0.49, "mean_states_per_eV_per_atom_in_ranges_from_the_fermi_level": {"−1.5 to 0 eV": 0.83, "−0.3 to 0 eV": 0.65, "0 to 0.3 eV": 0.6, "0 to 1.5 eV": 0.75}, "shares_at_the_fermi_level_percent": {"In 5p": 49, "Ba 5d": 27, "Sr 4d": 16, "In 5s": 2, "the rest": 7}, "states_at_the_fermi_level_per_eV_per_atom_of_its_element": {"Ba 5d": 0.47, "Sr 4d": 0.27, "In 5s": 0.018, "In 5p": 0.56}}, "structure": {"cell": {"a": 5.802, "c": 29.411}, "sites": [["Ba", "6c", 0, 0, 0.1244], ["Sr", "6c", 0, 0, 0.373], ["In", "3a", 0, 0, 0], ["In", "6c", 0, 0, 0.2549]], "relaxed_in": "r²SCAN", "starting_structure": "a calculated one from the Alexandria database"}, "ground_state": {"method": "r²SCAN", "program": "our DFT code", "energy_above_hull_meV_per_atom": 49, "magnetic_order": "ferrimagnetic"}, "notes_on_the_results": {"notes": ["Within 1.5 eV of the Fermi level the density of states, per eV and atom and averaged over about 0.1 eV, is highest (1.22) at −1.10 eV. It stays above half of that from −1.43 to −0.12 eV. Within 1.5 eV of the Fermi level it is lowest (0.49) at −0.05 eV.", "The remaining notes are on the crystal's structure and ground state.", "Only some starts reach its moments, and DFT often gives such a metal moments that the real one lacks, so this one's may not be real."]}, "run_times": {"this_property": ["Our DFT code, r²SCAN single point with density of states, 4 runs (7 atoms, 7×7×7 k-mesh, 13×13×13 k-mesh for the density of states, spin-polarised): 60 to 73 s each on 16 vCPUs (AMD EPYC), summing to 4.6 min.", "Of these, the runs added for the analysis of the shells (methods run: r²SCAN) used 35 vCPU-minutes.", "Of these, the runs added for the analysis of the Fermi level (methods run: r²SCAN) used 38 vCPU-minutes.", "A calculation may also rest on runs that weren't added for it."]}}